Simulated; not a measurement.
{"formula": "NbBr4", "space_group": "C2/m", "property": "spin–orbit splittings at the band edges", "method": {"name": "r²SCAN with spin–orbit coupling", "program": "dft", "known_error": "In our tests on 11 semiconductors with no atom heavier than tellurium, r²SCAN's split-off energies were typically 5% under the measured ones (in Carrier and Wei, arXiv:cond-mat/0403409), while its gaps are usually too narrow, and its spin splittings have had only one test against measurement (Sakano et al., arXiv:1205.3005)."}, "notes": ["The bands, and so the gap, were made self-consistent with spin–orbit coupling, with no atom moved.", "The crystal has an inversion, which with time reversal keeps every level twofold, so no band's spins are split.", "Coordinates of k are in the reciprocal axes of the conventional cell."], "caution": "The crystal's structure or ground state is in some doubt; see the notes after the results.", "structure": {"cell": {"a": 12.381, "b": 7.158, "c": 8.668, "beta": 131.66}, "sites": [["Nb", "4g", 0, 0.2161, 0], ["Br", "4i", 0.2196, 0, 0.1794], ["Br", "4i", 0.3091, 0, 0.8431], ["Br", "8j", 0.0329, 0.2449, 0.3129]], "relaxed_in": "r²SCAN+rVV10", "starting_structure": "a measured one from the Crystallography Open Database"}, "values": {"r²SCAN_gap_without_the_coupling_eV": 1.05, "r²SCAN_gap_with_the_coupling_eV": 1.04, "valence_top_at": "near k = (0.5, 0.17, −0.58)", "conduction_bottom_at": "Γ", "valence_spin_splitting_meV": 0, "valence_spin_splitting_coefficient_α_eV_Å": 0, "conduction_spin_splitting_meV": 0, "conduction_spin_splitting_coefficient_α_eV_Å": 0}, "ground_state": {"method": "r²SCAN+rVV10", "program": "dft", "energy_above_hull_meV_per_atom": 0, "magnetic_order": "none"}, "notes_on_the_results": {"notes": ["Without the coupling, neither edge is a threefold level that lies clear of the other bands, so no split-off energy is given.", "The remaining notes are on the crystal's structure and ground state.", "At its size, the gap in r²SCAN+rVV10 is typically 20 to 40% too narrow, by our tests, and can be under half the real one."]}, "run_times": {"this_property": ["r²SCAN single point, 2 runs (10 atoms): 5 s (32 k-points) and 11 s (135 k-points) on 4 vCPUs (AMD EPYC).", "r²SCAN single point with band energies (10 atoms, 32 k-points, bands at 76 k-points): 6 s on 16 vCPUs (AMD EPYC).", "r²SCAN single point with band energies (10 atoms, 32 k-points, bands at 27 k-points): 9 s on 4 vCPUs (AMD EPYC).", "r²SCAN+SOC single point with band energies (10 atoms, 32 k-points, with a search for the band edges over many further k-points): 10 s on 16 vCPUs (AMD EPYC).", "Together these used 5.9 vCPU-minutes."]}}